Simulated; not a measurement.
{"formula": "Li2SbBS4", "space_group": "Pmn2_1", "property": "refractive index and optical absorption", "method": {"name": "r²SCAN by independent particles, moved to HSE06's gap, without excitons, local fields, phonons or spin–orbit coupling", "program": "dft", "known_error": "In our tests on 54 crystals with direct gaps over 1.2 eV, it missed the refractive index measured below the gap by 3% on average, while Abbe numbers were about a quarter too high, and absorption near the edge was often only half the measured."}, "notes": ["If p, d or f levels of Sb form a band edge, spin–orbit coupling mixes them, which can brighten a weak or forbidden transition, though not one that parity forbids.", "The onsets share the error of HSE06's gap. In our tests on 150 semiconductors to which it gave 1 to 4 eV, HSE06 missed the measured gap by 0.3 eV on average, and was up to about 1 eV too narrow in ionic ones.", "Coordinates of k are in the reciprocal axes of the conventional cell.", "The remaining notes are on the crystal's structure and ground state.", "The gap in r²SCAN is typically 20 to 30% too narrow, by our tests."], "caution": "Some of these results are doubtful; see the notes after them.", "values": {"refractive_index_at_long_wavelengths": 2.71, "electronic_permittivity": 7.37, "refractive_index_at_589_nm": 3.21, "refractive_index_at_589_nm_by_polarisation": {"along a": 3.99, "along b": 2.6, "along c": 2.86}, "birefringence_at_long_wavelengths": 0.717, "birefringence_at_589_nm": 1.394, "abbe_number": null, "onset_of_direct_absorption_at_1_per_μm_eV": 2.28, "onset_above_band_gap_eV": 0.5, "onset_of_direct_absorption_at_10_per_μm_eV": 2.53, "direct_absorption_at_589_nm_per_μm": 0, "efficiency_of_an_ideal_solar_cell_0.5_μm_thick_by_direct_absorption_percent": 12.4}, "structure": {"cell": {"a": 8.45, "b": 6.278, "c": 5.728}, "sites": [["Li", "4b", 0.2466, 0.1804, 0], ["Sb", "2a", 0, 0.7191, 0.0112], ["B", "2a", 0, 0.3446, 0.4878], ["S", "2a", 0, 0.3465, 0.1425], ["S", "2a", 0, 0.6424, 0.5827], ["S", "4b", 0.1857, 0.1956, 0.5851]], "relaxed_in": "r²SCAN", "starting_structure": "a calculated one from the Alexandria database"}, "ground_state": {"method": "r²SCAN", "program": "dft", "energy_above_hull_meV_per_atom": 58, "magnetic_order": "none"}, "notes_on_the_results": {"notes": ["Every transition is moved up by 0.40 eV, which makes the least direct gap 2.27 eV, as in HSE06. The band gap in HSE06 is 1.78 eV, and without phonons nothing is absorbed between the two.", "The transition across r²SCAN's least direct gap, at a point near k = (0.5, 0.35, 0.48), is weak: its Kane energy 2|p|²/m is 0.47 eV, as a mean over polarisations (0.58 along a, 0.11 along b and 0.73 along c). Several states lie at each end, and the Kane energy is summed over those at one end. The first transition at that point whose mean Kane energy is 1 eV or more lies 0.38 eV higher.", "The polarisations' onsets lie close together: their spread, from where one reaches 1 per μm to where all do, is 0.03 eV.", "Up to 9 eV, the mean ε₂, smoothed by 0.1 eV, has peaks of 10 at 2.9 eV, 7.3 at 4.9 eV and 7.2 at 7.7 eV.", "The mean index rises by 0.6804 from 656 to 486 nm, for an Abbe number of 3.3, which doesn't count, since the crystal absorbs at or near those wavelengths.", "Sunlight (AM1.5G) offers 20.1 mA/cm² above the band gap of 1.78 eV, of which a film 500 nm thick on a mirror, with no reflection at its front, absorbs 9.2 by direct transitions. With only the radiative loss of a perfect absorber with that gap, a film's efficiency would be 12.4%. With so indirect a gap a real film also absorbs with a phonon's help, as silicon does, and could be far more efficient.", "Spin–orbit coupling, which is left out, narrows the least direct gap by 0.14 eV, and may move the onsets by as much."]}, "run_times": {"this_property": ["HSE06 single point with band energies (16 atoms, 64 k-points, bands at 3 k-points): 60 s on 16 vCPUs (Intel Xeon).", "r²SCAN single point with independent-particle optics (16 atoms, 72 k-points, 36-point k-mesh for the optics, 108 bands, k·p interpolation between the k-points): 1.7 min on 4 vCPUs (Intel Xeon).", "r²SCAN single point with independent-particle optics (16 atoms, 72 k-points, 1 k-point for the optics, 26 empty bands): 47 s on 4 vCPUs (Intel Xeon).", "Together these used 26 vCPU-minutes."]}}